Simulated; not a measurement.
{"formula": "Sr5Br8Cl2", "space_group": "P4/n", "property": "electric field gradients and quadrupole couplings", "method": {"name": "r²SCAN+rVV10", "program": "dft", "known_error": "In our tests on 74 crystals, 83 quadrupole couplings of various elements lay typically 10% from the measured ones, and within 25% four times in five, though small ones can be far off."}, "notes": ["The gradients are for atoms at rest. Vzz is the tensor's principal value of largest size. A coupling is the size of eQVzz/h, for the isotope's tabulated quadrupole moment Q (Stone, IAEA, INDC(NDS)-0833, 2021). A site's number counts its element's sites in the structure's order.", "The remaining notes are on the crystal's structure and ground state.", "The gap of a halide in r²SCAN+rVV10 is typically 25 to 35% too narrow, by our tests."], "caution": "Some of these results are doubtful; see the notes after them.", "values": {"sites": {"Sr1": {"Vzz_1e21_V_per_m2": 1.23, "asymmetry": 0.0, "isotope": "87Sr", "quadrupole_coupling_size_MHz": 9.1, "highest_NQR_line_MHz": 1.52}, "Sr2": {"Vzz_1e21_V_per_m2": 3.49, "asymmetry": 0.06, "isotope": "87Sr", "quadrupole_coupling_size_MHz": 25.7, "highest_NQR_line_MHz": 4.28}, "Br1": {"Vzz_1e21_V_per_m2": -10.3, "asymmetry": 0.26, "isotope": "79Br", "quadrupole_coupling_size_MHz": 77.2, "highest_NQR_line_MHz": 39.1}, "Br2": {"Vzz_1e21_V_per_m2": -4.53, "asymmetry": 0.87, "isotope": "79Br", "quadrupole_coupling_size_MHz": 33.8, "highest_NQR_line_MHz": 18.9}, "Cl1": {"Vzz_1e21_V_per_m2": -0.33, "asymmetry": 0.0, "Vzz_axis": "along c", "isotope": "35Cl", "quadrupole_coupling_size_MHz": 0.657, "highest_NQR_line_MHz": 0.329}, "Cl2": {"Vzz_1e21_V_per_m2": -0.61, "asymmetry": 0.0, "Vzz_axis": "along c", "isotope": "35Cl", "quadrupole_coupling_size_MHz": 1.21, "highest_NQR_line_MHz": 0.607}}}, "structure": {"origin_choice": 2, "cell": {"a": 11.449, "c": 6.93}, "sites": [["Sr", "2c", 0.25, 0.25, 0.1331], ["Sr", "8g", 0.0966, 0.6053, 0.2496], ["Br", "8g", 0.0366, 0.3403, 0.3711], ["Br", "8g", 0.0397, 0.1606, 0.8859], ["Cl", "2a", 0.25, 0.75, 0], ["Cl", "2b", 0.25, 0.75, 0.5]], "relaxed_in": "r²SCAN+rVV10", "starting_structure": "a calculated one from the Materials Project"}, "ground_state": {"method": "r²SCAN+rVV10", "program": "dft", "energy_above_hull_meV_per_atom": 0, "magnetic_order": "none"}, "notes_on_the_results": {"notes": ["By Löwdin's projections, Cl1's p orbital along the axis of Vzz holds 1.83 electrons, and the two across it 1.83 each on average; Cl2's p orbital along the axis of Vzz holds 1.83 electrons, and the two across it 1.83 each on average. These counts move charge from anions to cations, so they compare only between sites with like neighbours, and to about 0.03 electron. In our tests an imbalance of under 0.2 electron followed the gradient poorly.", "Where the asymmetry is near 1, Vzz's sign and axis say little."]}, "run_times": {"this_property": ["r²SCAN+rVV10 single point with electric field gradients (30 atoms, 54 k-points): 18 s on 16 vCPUs (AMD EPYC).", "r²SCAN+rVV10 single point (30 atoms, 54 k-points): 28 s on 16 vCPUs (AMD EPYC).", "Together these used 12 vCPU-minutes."]}}